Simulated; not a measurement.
{"formula": "Zr3Au", "space_group": "Pm-3n", "property": "surface energy and work function", "of": {"face": "(1 0 0)", "termination": "half a plane of Zr, with Zr2Au at 1.38 Å beneath it as cut"}, "method": {"name": "r²SCAN on a slab", "program": "dft", "known_error": "In our r²SCAN tests, work functions were 0.2 eV too low on average and up to 0.7 (37 faces of 16 crystals), and five elements' mean surface energies within 21% of measurement; compounds' are untested."}, "notes": ["The surface stress is rough: in our test on one face of a metal, it went from 0.8 to 1.9 N/m with the mesh and the thickness.", "The cut leaves half of one plane on each side, and a face that ends in a whole plane can have very different values.", "The cut breaks 29.7 Zr–Zr (2.75 to 3.37 Å) and 19.8 Zr–Au (3.08 Å) bonds per nm², for the two new faces together.", "The slab is bare and stoichiometric. A learned potential (PET-OMat) chose its cut and starting positions, from which r²SCAN relaxed it. A reconstruction may have been missed, and no other thickness was tried.", "The values leave out spin–orbit coupling."], "structure": {"cell": {"a": 5.508}, "sites": [["Zr", "6c", 0.25, 0, 0.5], ["Au", "2a", 0, 0, 0]], "relaxed_in": "r²SCAN", "starting_structure": "a measured one from the Crystallography Open Database", "slab": {"atoms": 48, "thickness_A": 16.5, "surface_cell": {"a": 7.79, "b": 7.79, "gamma": 90.0}}}, "values": {"surface_energy_J_per_m2": 1.87, "work_function_eV": 3.58, "tensile_surface_stress_averaged_over_directions_N_per_m": 1.8, "outer_atoms_move_out_from_slab_middle_A": {"Zr": -0.17}}, "ground_state": {"method": "r²SCAN", "program": "dft", "energy_above_hull_meV_per_atom": 0, "magnetic_order": "none"}, "notes_on_the_results": {"notes": ["Another cut of this face gives 1.87 J/m², as the mean of its two sides.", "Another cut of this face gives 1.89 J/m², as the mean of its two sides."]}, "run_times": {"this_property": ["The learned potential PET-OMat, first guess at the structure, which DFT may not use (8 atoms): 18 s on 4 vCPUs (AMD EPYC).", "The learned potential PET-OMat, screening and relaxations of candidate slabs, 3 runs (at most 112 atoms): from 32 s (1 face) to 1.8 min (8 faces) on 16 vCPUs, summing to 2.9 min.", "r²SCAN relaxation in a fixed cell, 6 runs (cell with vacuum): from 39 s (24 atoms, 35 k-points, 6 steps) to 2.7 min (48 atoms, 28 k-points, 6 steps) on 16 vCPUs (AMD EPYC), summing to 7.7 min.", "r²SCAN single point, 8 runs: from 19 s (16 atoms, 588 k-points) to 85 s (24 atoms, 70 k-points, cell with vacuum) on 16 vCPUs, summing to 6.5 min.", "r²SCAN single point, 3 runs (8 atoms): from 33 s (1,200 k-points) to 99 s (1,218 k-points) on 4 vCPUs (AMD EPYC), summing to 3.2 min.", "Together these used 4.8 vCPU-hours.", "These runs were for 6 cuts of its faces together."]}}